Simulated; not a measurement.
{"formula": "MnGa2Br6Cl2", "space_group": "C2/m", "property": "magnetic ground state among collinear orders", "method": {"name": "r²SCAN+U+rVV10 (U = 1.7 eV on Mn)", "program": "dft", "known_error": "On oxides and halides with a U in our tests, it told rightly whether a magnet has a net moment or is an antiferromagnet in 158 of 184, missed measured ordered moments by 0.3 μB on average, and gave an order to 10 of 11 that really have none. Its competing phases and elements may have used any of our builds. Put on one zero, their energies agreed within 0.13 meV per atom in nine of ten, but about one magnetic run in fifty ended in another state."}, "notes": ["The moments are spins alone, and a site's is that within a sphere whose radius is about 0.4 of its atom's shortest bond.", "In our tests on five chlorides and bromides, the gap in r²SCAN with a U was up to 1.5 eV too narrow."], "caution": "Some of these results are doubtful; see the notes after them.", "structure": {"cell": {"a": 13.451, "b": 7.707, "c": 6.289, "beta": 93.3}, "sites": [["Mn", "2a", 0, 0, 0], ["Ga", "4i", 0.1754, 0, 0.6238], ["Br", "4i", 0.1736, 0, 0.2509], ["Br", "8j", 0.0848, 0.2369, 0.7562], ["Cl", "4i", 0.3283, 0, 0.7395]], "relaxed_in": "r²SCAN+U+rVV10 (U = 1.7 eV on Mn)", "starting_structure": "a calculated one from the Open Quantum Materials Database"}, "values": {"magnetic_order": "antiferromagnetic", "kind_of_order_is_decided_in_this_method": true, "net_moment_μB_per_formula_unit": 0.0, "site_moments_μB": {"Mn": [4.56, -4.56]}, "list_of_orders": [{"order": "the ground state's order (spins opposed in all of the Mn–Mn pairs at 6.29 Å, none at 7.71 Å and all at 7.75 Å)", "energy_meV_per_magnetic_atom": -0.8}, {"order": "spins opposed in all of the Mn–Mn pairs at 6.29 Å, all at 7.71 Å and half at 7.75 Å", "energy_meV_per_magnetic_atom": -0.7}, {"order": "spins opposed in none of the Mn–Mn pairs at 6.29 Å, none at 7.71 Å and all at 7.75 Å", "energy_meV_per_magnetic_atom": -0.5}, {"order": "spins opposed in none of the Mn–Mn pairs at 6.29 Å, all at 7.71 Å and half at 7.75 Å", "energy_meV_per_magnetic_atom": -0.3}, {"order": "parallel spins", "energy_meV_per_magnetic_atom": 0}]}, "ground_state": {"method": "r²SCAN+U+rVV10", "program": "dft", "energy_above_hull_meV_per_atom": 9}, "notes_on_the_results": {"notes": ["By their coarse meshes of k-points, the list's energies can be several meV off.", "The lowest orders that were compared lie within 1 meV per magnetic atom of each other, so in this method the crystal would order only below about 10 K, if at all, unless other pairs of spins couple more strongly.", "The crystal's relaxation moved far from the starting structure.", "Spins are opposed in all of the Mn–Mn pairs at 6.29 Å and in none at 7.71 Å. With its spins parallel, the net moment is 5.00 μB per formula unit, which counts the spin outside the spheres too.", "This is the lowest state found from ten collinear starts. The list's distances and energies, per Mn, are from rougher runs with fewer k-points, on the structure relaxed from parallel spins. With the full k-points, and relaxed only where that promised a gain, this state lies 0.8 meV per Mn below parallel spins. Relaxing this order promised next to no gain, so its structure is the one to which the parallel start relaxed. The list leaves out further states, from −0.3 up."]}}